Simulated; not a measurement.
{"material": "amorphous Si₀.₇Zr₀.₃O₂ on monolayer MoS₂", "family": "amorphous insulators on monolayer channels", "design": {"channel": "MoS2", "host": "Si", "guest": "Zr", "share": 0.3, "nitrogen": 0}, "what": "band alignment of amorphous Si₀.₇Zr₀.₃O₂ and monolayer MoS₂, as the mean of 16 stacks", "method": "A stack is periodic, with one perfect trigonal prismatic sheet of 12 formula units between the two faces of a film of the insulator. The film was melted and quenched alone by the learned potential PET-MAD, with every mass set to 25 u, and four hydrogens on each face, which extra anions balance (two H₂O in an oxide). Restraints kept it within 21 Å, the anions apart, and each hydrogen on an anion near its face. That potential, with D3's dispersion, laid the sheet on the film and set the stack's height. Then r²SCAN+rVV10 relaxed its atoms for up to about eight steps at Γ, and r²SCAN at one other k-point lined up the sheet and the film's middle by the potentials at their atoms. The insulator's edges are medians over 6 cells of the glass alone, which PET-MAD quenched and r²SCAN relaxed. They are from PBE0 with 1/ε∞ of exact exchange, in one snapshot of PET-MAD's zero-point and 300 K vibrations. The sheet is cut from the 2H crystal, as r²SCAN+rVV10 relaxes that. Its edges are the free sheet's in HSE06, each moved as spin–orbit coupling moves r²SCAN's. The code is our DFT code, but for the crystal, the spin–orbit shifts and the glass's ε∞, which are VASP's. The optical permittivity is from r²SCAN in VASP.", "check_against_measurements": {"summary": "This method failed its check, against 20 barriers for holes by photoemission on MoS₂ and WS₂ of one or more layers. A change of insulator was 1.31 eV off (root mean square), where 0.5 was allowed and predicting no change gives 1.28. The values were 1.0 eV off, and the worst, one each of TiO₂ and ZnO, 2.5 eV. Three changes of channel on silica were 0.95 eV off, against 0.57. Six conduction edges by internal photoemission were from 0.4 eV too low to 1.4 eV too high. These figures are from before hydrogen was tethered to the anions in the melt. The channel's gap, which the barrier for electrons subtracts, is unchecked, as are the density, the permittivity and the bonds.", "properties": {}}, "caveats": ["The barriers rest on the dipoles of the film's faces, which the potential and the assumed amount of hydrogen set, and the standard errors leave that out. The potential feels no long-range field, and nothing keeps a film unpolarised. So a stack's barriers are for the film's middle, between faces whose own can differ by 2 eV. An insulator that is grown on a sheet may meet it quite differently, and its screening of the sheet's gap isn't included.", "A stack has a gap if r²SCAN gives it over 0.3 eV at its one k-point. The others are averaged in, and the mean is unsound if they are the majority.", "By our own rule, a cell is partly crystallised if its cations' strongest Bragg peak is over half a perfect crystal's. Glassy ones have 0.15 to 0.4 of it, and some lie between.", "The hybrid's gaps of these glasses can miss those of real films by about 2 eV either way. Silica's is 9.9 eV against a measured 8.9 (Afanas'ev and Stesmans, 2000).", "The quick quench leaves defects in some films, such as molecules of water, or silicon with under four anions."], "against_photoemission": "This very pair wasn't compared. In the check's SiO₂ on monolayer MoS₂, the insulator's conduction edge over the channel's valence edge is 1.41 eV above one group's measured value. In the check's SiO₂ on multilayer MoS₂, the insulator's conduction edge over the channel's valence edge is 0.97 eV above one group's measured value. This design may miss by another amount.", "percent_of_stacks_with_a_gap": 100.0, "channel_gap_ev": 2.088, "values": {"electron_barrier_ev": 2.705, "hole_barrier_ev": 3.397, "insulator_gap_ev": 8.191, "density_g_cm3": 2.932, "optical_permittivity": 2.623}, "standard_errors_of_sampling": {"electron_barrier_ev": 0.164, "hole_barrier_ev": 0.136, "insulator_gap_ev": 0.126, "density_g_cm3": 0.053, "optical_permittivity": 0.034}, "standard_deviation_between_stacks_ev": 0.511, "with_the_glass_edges_from": {"r2scan": {"electron_barrier_ev": 1.432, "hole_barrier_ev": 1.535}, "hse06": {"electron_barrier_ev": 1.795, "hole_barrier_ev": 2.334}, "dielectric_dependent_pbe0_at_rest": {"electron_barrier_ev": 2.622, "hole_barrier_ev": 3.624}}, "partly_crystallised_but_counted_with_the_rest": {"stacks": "0 of 16", "cells_of_the_glass": "0 of 6"}, "estimate_for_four_sheets": {"how": "No such stack was calculated. Four free sheets' edges are placed by the potentials at their outermost sheet's atoms, in the monolayer's line-up. They are from a 6×6 k-mesh, which can widen the gap by about 0.1 eV.", "electron_barrier_ev": 2.713, "hole_barrier_ev": 3.937, "channel_gap_ev": 1.541}, "definitions": "The barrier for holes is the channel's valence edge less the insulator's, and that for electrons is the insulator's conduction edge less the channel's. By our own rule, the glass's valence edge passes over one filled level for every 20 anions, which in oxides usually puts it 0.2 to 0.7 eV under the highest, and with nitrogen can put it further. Its conduction edge passes over up to as many empty levels that are spread over fewer than ten atoms.", "run_times": ["r²SCAN and HSE06 on the channel in our DFT code, 2 runs (3 to 12 atoms): 8 to 30 s each on 16 vCPUs (AMD EPYC, Intel Xeon).", "melt, quench and vibrations of the glass with PET-MAD, 6 runs (111 atoms): 1,100 to 2,789 s each on 4 vCPUs (AMD EPYC, Intel Xeon).", "r²SCAN relaxation of the glass in our DFT code, 6 runs (111 atoms): 137 to 367 s each on 16 vCPUs (AMD EPYC, Intel Xeon).", "levels of the glass in our DFT code, once with HSE06 and twice with dielectric-dependent PBE0, 6 runs (111 atoms): 236 to 490 s each on 16 vCPUs (AMD EPYC, Intel Xeon).", "melt and quench of the film with PET-MAD, 16 runs (132 atoms): 725 to 1,643 s each on 4 vCPUs (AMD EPYC, Intel Xeon).", "relaxation of the sheet on the film with PET-MAD and D3, 16 runs (168 atoms): 582 to 965 s each on 4 vCPUs (AMD EPYC).", "r²SCAN+rVV10 relaxation of the stack in our DFT code, 16 runs (168 atoms): 53 to 144 s each on 16 vCPUs (AMD EPYC, Intel Xeon)."]}